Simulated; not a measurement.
{"formula": "ZrRh6Ga5", "space_group": "Cmmm", "property": "electric field gradients and quadrupole couplings", "method": {"name": "r²SCAN", "program": "dft", "known_error": "In our tests on 74 crystals, 83 quadrupole couplings of various elements lay typically 10% from the measured ones, and within 25% four times in five, though small ones can be far off."}, "notes": ["The gradients are for atoms at rest. Vzz is the tensor's principal value of largest size. A coupling is the size of eQVzz/h, for the isotope's tabulated quadrupole moment Q (Stone, IAEA, INDC(NDS)-0833, 2021). A site's number counts its element's sites in the structure's order."], "caution": "Some of these results are doubtful; see the notes after them.", "structure": {"cell": {"a": 4.194, "b": 12.58, "c": 6.462}, "sites": [["Zr", "2a", 0, 0, 0], ["Rh", "4l", 0, 0.5, 0.2658], ["Rh", "8n", 0, 0.1702, 0.2565], ["Ga", "2d", 0, 0, 0.5], ["Ga", "4i", 0, 0.3323, 0], ["Ga", "4j", 0, 0.3348, 0.5]], "relaxed_in": "r²SCAN", "starting_structure": "a calculated one from the Alexandria database"}, "values": {"sites": {"Zr": {"Vzz_1e21_V_per_m2": -0.24, "asymmetry": 0.37, "isotope": "91Zr", "quadrupole_coupling_size_MHz": 1.01, "highest_NQR_line_MHz": 0.297}, "Rh1": {"Vzz_1e21_V_per_m2": -1.87, "asymmetry": 0.42}, "Rh2": {"Vzz_1e21_V_per_m2": 4.27, "asymmetry": 0.35}, "Ga1": {"Vzz_1e21_V_per_m2": -3.88, "asymmetry": 0.67, "Vzz_axis": "along c", "isotope": "69Ga", "quadrupole_coupling_size_MHz": 16.1, "highest_NQR_line_MHz": 8.61}, "Ga2": {"Vzz_1e21_V_per_m2": 0.18, "asymmetry": 0.18, "Vzz_axis": "along b", "isotope": "69Ga", "quadrupole_coupling_size_MHz": 0.748, "highest_NQR_line_MHz": 0.376}, "Ga3": {"Vzz_1e21_V_per_m2": 1.53, "asymmetry": 0.91, "Vzz_axis": "along a", "isotope": "69Ga", "quadrupole_coupling_size_MHz": 6.34, "highest_NQR_line_MHz": 3.58}}}, "ground_state": {"method": "r²SCAN", "program": "dft", "energy_above_hull_meV_per_atom": 7, "magnetic_order": "none"}, "notes_on_the_results": {"notes": ["At Ga2, a coarser mesh of k-points changes the gradient by 15%.", "By Löwdin's projections, Ga1's p orbital along the axis of Vzz holds 0.83 electrons, and the two across it 0.70 each on average; Ga2's p orbital along the axis of Vzz holds 0.76 electrons, and the two across it 0.75 each on average; Ga3's p orbital along the axis of Vzz holds 0.72 electrons, and the two across it 0.75 each on average. These counts move charge from anions to cations, so they compare only between sites with like neighbours, and to about 0.03 electron. In our tests an imbalance of under 0.2 electron followed the gradient poorly.", "At Zr, Rh1 and Rh2, a coarser mesh of k-points may change the gradient by up to a quarter, or by 0.04 × 10²¹ V/m² where it is small.", "Where the asymmetry is near 1, Vzz's sign and axis say little."]}, "run_times": {"this_property": ["r²SCAN single point with electric field gradients (12 atoms, 1,050 k-points): 21 s on 16 vCPUs (AMD EPYC).", "r²SCAN single point with electric field gradients (12 atoms, 480 k-points): 34 s on 4 vCPUs (AMD EPYC).", "r²SCAN single point (12 atoms, 480 k-points): 31 s on 4 vCPUs (AMD EPYC).", "Together these used 9.9 vCPU-minutes."]}}